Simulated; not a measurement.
{"formula": "MoFe2P12", "space_group": "Pbcn", "property": "elastic stiffness", "method": {"name": "r²SCAN, from the stresses under strains of about 1% with the atoms relaxed, at 0 K", "program": "dft", "known_error": "In our tests of r²SCAN on semiconductors and insulators without moments, the bulk modulus was typically 6% from the measured one (167 crystals), and the shear modulus 4%, mostly too high (57). The strained cells have tetrahedra with Blöchl's correction."}, "notes": ["The constants are the independent ones, in Voigt's notation, with x along a and y in the plane of a and b.", "The first three moduli are a polycrystal's, as Hill's means of Reuss's and Voigt's bounds, and they give the sound speeds and the Debye temperature. The hydrostatic bulk modulus is a single crystal's, in the limit of zero pressure. The minimum conductivity is Cahill's estimate of what vibrations alone would carry in the same solid fully disordered, at high temperature, and isn't the crystal's.", "An elastically stable crystal can still have unstable vibrations.", "The remaining notes are on the crystal's structure and ground state.", "r²SCAN puts the magnetic metals Cr, Fe and Co too low in energy beside many of their compounds, so one that has been made can seem unstable, most of all where that element is among its competing phases."], "caution": "The crystal's structure or ground state is in some doubt; see the notes after the results.", "values": {"bulk_modulus_GPa": 155, "shear_modulus_GPa": 131, "young_modulus_GPa": 307, "poisson_ratio": 0.17, "elastically_stable": true, "elastic_constants_GPa": {"C11": 353, "C12": 64.5, "C13": 59.8, "C22": 323, "C23": 58.4, "C33": 351, "C44": 115, "C55": 129, "C66": 133}, "density_g_per_cm3": 4.45, "hydrostatic_bulk_modulus_GPa": 154, "bulk_modulus_bounds_GPa": [154, 155], "shear_modulus_bounds_GPa": [131, 132], "universal_anisotropy_index": 0.03, "bulk_over_shear_modulus": 1.18, "young_moduli_along_x_y_z_GPa": [333, 305, 334], "linear_compressibilities_along_x_y_z_per_TPa": [2.05, 2.3, 2.12], "longitudinal_sound_speed_km_per_s": 8.61, "transverse_sound_speed_km_per_s": 5.44, "mean_sound_speed_km_per_s": 5.98, "debye_temperature_K": 732, "minimum_lattice_thermal_conductivity_W_per_m_K": 1.8}, "structure": {"cell": {"a": 13.734, "b": 5.676, "c": 11.102}, "sites": [["Mo", "4c", 0, 0.1001, 0.25], ["Fe", "8d", 0.1505, 0.3961, 0.5417], ["P", "8d", 0.0081, 0.2461, 0.6012], ["P", "8d", 0.0872, 0.4381, 0.3559], ["P", "8d", 0.0917, 0.235, 0.0609], ["P", "8d", 0.1686, 0.016, 0.8044], ["P", "8d", 0.1893, 0.3807, 0.7295], ["P", "8d", 0.2025, 0.0315, 0.5002]], "relaxed_in": "r²SCAN", "starting_structure": "a measured one from the Crystallography Open Database"}, "ground_state": {"method": "r²SCAN", "program": "dft", "energy_above_hull_meV_per_atom": 3, "magnetic_order": "none"}, "notes_on_the_results": {"notes": ["The remaining notes are on the crystal's structure and ground state.", "In r²SCAN, a gap as narrow as this crystal's is often half the real one, or less."]}, "run_times": {"this_property": ["r²SCAN relaxation in a fixed cell for the elastic constants, 6 runs (60 atoms, 300 k-points, 5 steps): 2.2 to 3.7 min each on 16 vCPUs (AMD EPYC), summing to 15 min."]}}